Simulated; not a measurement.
{"formula": "AlP", "space_group": "F-43m", "property": "a dopant's or impurity's charge states, levels and formation energy", "of": {"defect": "Te on P's site"}, "series": ["Guests on P's site in AlP (F-43m)", "Te on P's site in different crystals"], "results": {"r²SCAN": {"method": {"name": "r²SCAN supercell at one k-point, searched from several starting structures in PBEsol, corrected for its size, and set against HSE06's band edges, with the energies of the states that are stable or nearly so from a larger supercell of 128 atoms", "program": "VASP 6.6.1 for the supercells and the alignment of the band edges, and our DFT code for the host's permittivities, gap in HSE06 and competing phases, with our own scripts for the search, the relaxations and the size correction", "known_error": "As it's run here, 16 levels of single donors were 0.12 eV from measured ones on average, or 39% of their mean depth. It gave no value for 4 more, which may be the harder ones. The tests of the method as it's run here weren't blind: the calculation, and our rules for which values count, were refined after results on those cases had been seen, though nothing was fitted to them. With earlier builds and no larger supercell, a blind test missed our pass mark on 20 donors, whose depths were 0.15 eV from measured ones on average (75% of the mean depth). Formation energies were checked only for 8 interstitial 3d metals in Si, and were 0.43 eV (16%) from measured ones on average, and mostly too low.", "formation_energies": "They are VASP's, all raised by 0.01 eV, which is our DFT code's difference from it on single points at a charge of +1, each with its own elements. That is because VASP's PAW files here are lighter."}, "values": {"host_band_gap_in_HSE06_eV": 2.28, "stable_charges": [1, 0], "further_charges_may_be_stable": true, "transition_levels": [{"charges": "+1/0", "rests_on": "a hydrogen-like model with r²SCAN's band mass", "above_valence_band_eV": 2.23, "below_conduction_band_eV": 0.05, "kind": "shallow donor"}], "formation_energy_with_fermi_level_at_valence_band_top_eV": {"+1": -1.09, "0": 1.15}, "formation_energy_with_fermi_level_in_mid_gap_eV": 0.05, "growth_for_these_energies": {"favours_the_defect": "most", "chemical_potentials_from_elements_at_0_K_eV": {"Te": -0.95, "P": -1.49}, "in_equilibrium_with": ["solid AlTe (structure by analogy)"]}}, "bader_charges": {"method": "Bader's partition of r²SCAN's density in our DFT code, on VASP's structures and spins, in units of e. They are usually much smaller than formal charges.", "by_the_cell's_charge": {"+1": {"guest": -1.49, "atom_that_it_replaces": -2.21, "nearest_neighbours": [{"element": "Al", "count": 4, "mean_charge": 2.19, "in_the_perfect_crystal": 2.21}]}}}, "second_code": {"method": "Our DFT code repeated the stable states in r²SCAN as single points on VASP's structures and spins, with its own PAW files and its own energies of the elements. It then searched each for a lower electronic state, with the spin free and the atoms held. The structures, the band edges, any change in a larger supercell and any hydrogen-like estimate are taken from the first calculation, so those aren't checked.", "formation_energy_from_the_elements_in_mid_gap": {"VASP_eV": 0.59, "dft_eV": 0.6, "difference_as_percent": 2.4}, "search_by_charge": {"+1": "It found no state more than 0.05 eV lower."}}}, "HSE06": {"method": {"name": "HSE06 supercell at one k-point, with the atoms relaxed from where r²SCAN left them after a search in PBEsol, and corrected for its size, with r²SCAN's changes of energy in a larger supercell of 128 atoms", "program": "Our DFT code, after the semilocal runs in VASP 6.6.1, with our own scripts for the search, the relaxations and the size correction", "known_error": "As it's run here, 19 levels of single donors were 0.10 eV from measured ones on average, or 32% of their mean depth. It gave no value for 1 more, which may be the harder ones. The tests of the method as it's run here weren't blind: the calculation, and our rules for which values count, were refined after results on those cases had been seen, though nothing was fitted to them. With an earlier build of VASP, no larger supercell and the atoms held, a blind test missed our pass mark on 20 donors, whose depths were 0.13 eV from measured ones on average (59% of the mean depth)."}, "values": {"host_band_gap_eV": 2.28, "stable_charges": [1, 0], "further_charges_may_be_stable": true, "transition_levels": [{"charges": "+1/0", "rests_on": "a hydrogen-like model with r²SCAN's band mass", "above_valence_band_eV": 2.23, "below_conduction_band_eV": 0.05, "kind": "shallow donor"}]}}, "DD-RSH-CAM": {"method": {"name": "DD-RSH-CAM supercell at one k-point, with the atoms relaxed from where r²SCAN left them after a search in PBEsol, and corrected for its size, with r²SCAN's changes of energy in a larger supercell of 128 atoms", "program": "Our DFT code, after the semilocal runs in VASP 6.6.1, with our own scripts for the search, the relaxations and the size correction", "known_error": "As it's run here, 20 levels of single donors were 0.15 eV from measured ones on average, or 50% of their mean depth, and mostly too deep. The tests of the method as it's run here weren't blind: the calculation, and our rules for which values count, were refined after results on those cases had been seen, though nothing was fitted to them. With an earlier build of VASP, no larger supercell and the atoms held, a blind test missed our pass mark on 17 donors, whose depths were 0.19 eV from measured ones on average (79% of the mean depth)."}, "values": {"host_band_gap_eV": 2.49, "stable_charges": [1, 0], "further_charges_may_be_stable": true, "transition_levels": [{"charges": "+1/0", "rests_on": "a hydrogen-like model with r²SCAN's band mass", "above_valence_band_eV": 2.44, "below_conduction_band_eV": 0.05, "kind": "shallow donor"}]}}}, "agreement": "The functionals r²SCAN, HSE06 and DD-RSH-CAM agree that this defect can turn positive (a donor level), and that it is stable at a charge of +1 and 0. A level counts here however deep it is, and needn't dope the crystal. Further charges may be stable in each. The one level that can be compared is (+1/0): r²SCAN, HSE06 and DD-RSH-CAM make it shallow by the same hydrogen-like model, and differ by under 1% of the gap. These results aren't independent: the hybrids start from r²SCAN's structures and spins, or from each other's, and try no other charge, and r²SCAN takes HSE06's band edges.", "formation_energy_from_the_elements_in_mid_gap": {"about": "The guest comes from its element at 0 K, and any atom that it replaces returns to its own, so no compound limits their chemical potentials. The Fermi level is in the middle of HSE06's gap, and each method has its own lowest charge there. The elements have r²SCAN's structures and magnetic orders in each method, but for weak moments and moves worth under 0.05 eV, and any change that r²SCAN found in a larger supercell is added in each. Unless it's noted otherwise, the r²SCAN and rev-vdW-DF2 values are VASP's, shifted by our DFT code's difference from it on single points in r²SCAN. The HSE06 value comes from the same code and supercells as its levels, with no dispersion forces. The rev-vdW-DF2 value comes from single points in VASP on r²SCAN's structures and spins, at each charge within 0.5 eV of the lowest in r²SCAN. HSE06's and rev-vdW-DF2's formation energies haven't been checked against measurements.", "r²SCAN": {"program": "VASP, shifted towards our DFT code", "charge": 1, "energy_eV": 0.6}, "HSE06": {"program": "our DFT code", "charge": 1, "energy_eV": 0.52, "by_charge_with_fermi_level_at_valence_band_top_eV": {"+1": -0.62}}, "rev-vdW-DF2": {"program": "VASP, shifted towards our DFT code", "charge": 1, "energy_eV": 0.72}, "agreement": {"on_the_sign": "they agree", "spread_eV": 0.2, "spread_as_percent_of_the_mean_size": 33}}, "explaining_quantities": {"about": "These are for the first supercell, and the charges that came out stable, except those whose energy is only an estimate. Each functional relaxes from the last one's structure, and stops once it's predicted to gain under 8 meV more (16 in r²SCAN, after its first step), so distances may be a few hundredths of an Å off its own minimum, or still the last one's. One k-point can split bonds that should be equal, by as much as 6% for a soft centre in a narrow gap, and so a splitting of that size doesn't show a real distortion. A guest's move off its site may be false too. Orbitals are Kohn–Sham ones at the supercell's one k-point, which misses the band edges, and count from that functional's own valence-band top with no correction for the cell's charge, so they aren't transition levels. The nearest atoms needn't all be bonded.", "host_band_edges_on_r²SCAN's_structure_with_the_mean_potentials_aligned": {"r²SCAN": {"valence_band_top_eV": 0.0, "conduction_band_bottom_eV": 1.93}, "HSE06": {"valence_band_top_eV": -0.3, "conduction_band_bottom_eV": 1.98}}, "host_static_permittivity_in_r²SCAN_principal_values": [9.5, 9.5, 9.5], "r²SCAN": {"moments_and_shares": "within VASP's atomic spheres", "nearest_atoms_of_the_replaced_atom_Å": {"Al": [2.37, 2.37, 2.37, 2.37]}, "by_charge": {"+1": {"no_atom_moved_in_this_functional": true, "nearest_atoms_Å": {"Al": [2.63, 2.64, 2.64, 2.64]}, "guest_off_its_site_Å": 0.01, "largest_move_of_a_host_atom_Å": 0.27, "the_cell's_moment_μB": 0, "highest_filled_orbital": {"eV": -0.14, "percent_on_the_guest": 4}, "lowest_empty_orbital": {"eV": 2.37, "percent_on_the_guest": 5}}}}, "HSE06": {"moments_and_shares": "Hirshfeld's and Voronoi's, in our DFT code", "nearest_atoms_of_the_replaced_atom_Å": {"Al": [2.37, 2.37, 2.37, 2.37]}, "by_charge": {"+1": {"no_atom_moved_in_this_functional": true, "nearest_atoms_Å": {"Al": [2.63, 2.64, 2.64, 2.64]}, "guest_off_its_site_Å": 0.01, "largest_move_of_a_host_atom_Å": 0.27, "the_cell's_moment_μB": 0, "highest_filled_orbital": {"eV": -0.18, "percent_on_the_guest": 3}, "lowest_empty_orbital": {"eV": 2.75, "percent_on_the_guest": 1}}}}, "DD-RSH-CAM": {"moments_and_shares": "Hirshfeld's and Voronoi's, in our DFT code", "nearest_atoms_of_the_replaced_atom_Å": {"Al": [2.37, 2.37, 2.37, 2.37]}, "by_charge": {"+1": {"no_atom_moved_in_this_functional": true, "nearest_atoms_Å": {"Al": [2.63, 2.64, 2.64, 2.64]}, "guest_off_its_site_Å": 0.01, "largest_move_of_a_host_atom_Å": 0.27, "the_cell's_moment_μB": 0, "highest_filled_orbital": {"eV": -0.19, "percent_on_the_guest": 3}, "lowest_empty_orbital": {"eV": 2.96, "percent_on_the_guest": 1}}}}}, "structure": {"host": {"relaxed_in": "r²SCAN", "relaxed_by": "our DFT code", "cell": {"a": 5.478}, "sites": [["Al", "4a", 0, 0, 0], ["P", "4c", 0.25, 0.25, 0.25]], "starting_structure": "a measured one from the Crystallography Open Database"}, "defect_in_r²SCAN": {"supercell_vectors_Å": [[-8.218, 0.0, 8.218], [0.0, 8.218, 8.218], [-8.218, 8.218, 0.0]], "the_16_nearest_atoms_from_the_guest_by_charge_Å": {"+1": [["Al", -1.53, -1.51, -1.53], ["Al", 1.53, -1.51, 1.53], ["Al", -1.52, 1.53, 1.51], ["Al", 1.51, 1.54, -1.52], ["P", 2.76, -2.75, -0.02], ["P", 0.02, -2.75, -2.76], ["P", -0.02, -2.75, 2.76], ["P", -2.76, -2.75, 0.02], ["P", 2.76, 0.0, -2.76], ["P", -2.76, 0.0, 2.76], ["P", 2.76, 0.03, 2.77], ["P", -2.77, 0.04, -2.77], ["P", 0.02, 2.78, 2.76], ["P", 2.76, 2.77, 0.02], ["P", -2.76, 2.78, -0.03], ["P", -0.03, 2.78, -2.77]]}}}, "notes": {"on all the methods": ["Charges from +1 to −1 were calculated, in a supercell of 54 atoms whose images lie 11.6 Å apart. There, at one mean-value k-point, away from Γ, VASP relaxed 13 defect structures with PBEsol, and then, with r²SCAN, the best at each charge that the defect held. A relaxation stops, often at its first step in the second functional, once it is predicted to gain under 4 meV more in the first or 8 meV in the second (16 after its first step), and that gain is counted. One that runs out of steps may have up to 50 meV left. The size correction (after Kumagai and Oba) uses a static permittivity of 9.5. Of the structures in PBEsol, 4 began from random distortions, at a charge of +1. Where PBEsol left other forms near the best there, the lowest few were relaxed in r²SCAN too. That stage found no clearly lower state that is counted.", "At a charge of +1, it has 4 Al at 2.64 Å, where P had 4 Al at 2.37 Å.", "At a charge of −1 the extra electrons spread widely from each of the search's usual starting structures that settled in PBEsol, whose conduction band lies too low. So three distorted starting structures were relaxed again at a k-point where that band lies 0.10 eV higher. None gave a settled structure with those electrons localised in the gap. A DX centre isn't ruled out.", "Only the nearest neighbours are listed, so longer bonds may be left out.", "Every value leaves out spin–orbit coupling, which in r²SCAN narrows the host's gap by 0.02 eV (1%).", "The host was relaxed with its symmetry kept. On a coarser k-mesh that both codes took, VASP's gap with the supercell's PAW files differs from our DFT code's in HSE06 by +0.004 eV (+0.2%), and in DD-RSH-CAM by +0.014 eV (+0.6%).", "DD-RSH-CAM's share of exact exchange comes from the electronic permittivity in r²SCAN, and wasn't made self-consistent. Fitted to the screening in the random-phase approximation on r²SCAN's bands, its inverse range is 1.23 Å⁻¹.", "The search can still miss a lower structure. In 91 settled defects of a random sample, twelve further random starting structures at each charge that they held lowered the least energy at some Fermi level by over 0.1 eV in 11, in r²SCAN's first supercell. The median of those falls was 0.4 eV (17% of the gap), and the largest 1.9 eV. Counting unstable charges too, 27 of 424 states fell by over 0.1 eV. This record's values include no such further random structures.", "To scale any error here, 0.1 eV is 4.4% of this crystal's gap in HSE06. The tests and other runs of ours that the methods' notes cite mostly used earlier builds of the programs."], "on r²SCAN": ["Aligned by the mean electrostatic potential, HSE06's valence-band top lies 0.30 eV below r²SCAN's, and its conduction-band bottom 0.05 eV above r²SCAN's, whose gap is 1.93 eV with the supercell's settings. Unless it is said below, a deep level stays put while those edges move, so its depth changes by that edge's shift.", "With r²SCAN, VASP also relaxed the states that are stable or nearly so in a larger supercell, of 128 atoms whose images lie 15.5 Å apart, and corrected them likewise. That changed their energies by −0.05 eV at +1. The results include those changes, while the structures are the first cell's. Any other charge takes the change of the nearest one that was repeated. Counting from the valence-band top, the first cell alone gave (+1/0) shallow, about 0.05 eV from the conduction-band bottom by a hydrogen-like model.", "The level (+1/0) is shallow: no deeper state of its electron was found by a search that began in PBEsol, and a hydrogen-like model with a calculated band mass of 0.33 free-electron masses binds it by roughly 0.05 eV.", "With the Fermi level less than 1.09 eV above the valence-band top its energy is below zero, so it would form until it had pushed the Fermi level back.", "The chemical potentials rest on energies at 0 K in r²SCAN, by our DFT code, of the elements, the host and any competing phases, each relaxed within its symmetry and searched for lower magnetic states in small cells. Those phases were picked from lists of known and predicted crystals by earlier calculations and learned potentials' estimates, so one may have been missed. Unmeasured cells that seem to be only the host with a little of the guest weren't counted.", "The formation energy depends only on the difference between the two chemical potentials, and other pairs may give the same.", "The potentials depend on a compound of which our lists have no measured structure. If it isn't really so stable, the defect would usually cost less."], "on HSE06": ["Our DFT code then relaxed the perfect cell and two of the defect's structures in HSE06, on the same lattice. The perfect cell's atoms hardly moved. The valence-band top is the perfect cell's highest level, moved by HSE06's step from its k-point to the true top, and the gap of 2.3 eV is HSE06's by our DFT code.", "At each structure's end our DFT code searched for a lower electronic state, with the net spin free. The atoms were held in that search, so it can miss a state that is lower only once they have moved. For the states that count it found none more than 0.03 eV lower.", "With r²SCAN, VASP also relaxed the states that are stable or nearly so in a larger supercell, of 128 atoms whose images lie 15.5 Å apart, and corrected them likewise. That changed their energies by −0.05 eV at +1. HSE06 wasn't run in that cell, and its energies at those charges are given the same changes. Any other charge takes the change of the nearest one that was repeated.", "As the Fermi level rises through the gap, the defect's charge goes from +1 to 0. (+1/0) is shallow: no deeper state of its electron was found, and a hydrogen-like model with a calculated band mass of 0.33 free-electron masses binds it by roughly 0.05 eV. No negative state was found to be stable in the gap.", "Counting from the valence-band top, the study from r²SCAN's energies, in the same gap, has (+1/0) shallow, about 0.05 eV from the conduction-band bottom by a hydrogen-like model.", "In HSE06 some of the charge is in a band at a charge of 0, so that state is left out.", "The defect's own relaxation in HSE06 gained 0.00 eV at +1.", "These further numbers aren't settled. A state at a charge of 0 isn't counted, since some of the charge is in a band. If it is counted, then by HSE06's own states, at +1 and 0, (+1/0) lies 0.16 eV inside the conduction band. The energy of so spread an electron depends on the cell. At its one k-point, the perfect crystal's lowest empty level lies 0.61 eV above the conduction-band bottom, and the electron gains up to 0.12 eV by exchange with itself.", "A shallow level's depth isn't the hybrid's own, since the model takes the mass and permittivity that the study in r²SCAN used."], "on DD-RSH-CAM": ["Our DFT code then relaxed the perfect cell and two of the defect's structures in DD-RSH-CAM, on the same lattice. The perfect cell's atoms hardly moved. The valence-band top is the perfect cell's highest level, moved by DD-RSH-CAM's step from its k-point to the true top, and the gap of 2.5 eV is DD-RSH-CAM's by our DFT code. DD-RSH-CAM's share of exact exchange falls from 100% at short range to 14% at long range, which is the inverse of the crystal's electronic permittivity, and is half way between at 0.4 Å.", "At each structure's end our DFT code searched for a lower electronic state, with the net spin free. The atoms were held in that search, so it can miss a state that is lower only once they have moved. For the states that count it found none more than 0.03 eV lower.", "With r²SCAN, VASP also relaxed the states that are stable or nearly so in a larger supercell, of 128 atoms whose images lie 15.5 Å apart, and corrected them likewise. That changed their energies by −0.05 eV at +1. DD-RSH-CAM wasn't run in that cell, and its energies at those charges are given the same changes. Any other charge takes the change of the nearest one that was repeated.", "As the Fermi level rises through the gap, the defect's charge goes from +1 to 0. (+1/0) is shallow: no deeper state of its electron was found, and a hydrogen-like model with a calculated band mass of 0.33 free-electron masses binds it by roughly 0.05 eV. No negative state was found to be stable in the gap.", "Counting from the valence-band top, the study from r²SCAN's energies, in HSE06's gap of 2.3 eV, has (+1/0) shallow, about 0.05 eV from the conduction-band bottom by a hydrogen-like model.", "In DD-RSH-CAM some of the charge is in a band at a charge of 0, so that state is left out.", "The defect's own relaxation in DD-RSH-CAM gained 0.00 eV at +1.", "These further numbers aren't settled. A state at a charge of 0 isn't counted, since some of the charge is in a band. If it is counted, then by DD-RSH-CAM's own states, at +1 and 0, (+1/0) lies 0.04 eV inside the conduction band. The energy of so spread an electron depends on the cell. At its one k-point, the perfect crystal's lowest empty level lies 0.60 eV above the conduction-band bottom, and the electron gains up to 0.24 eV by exchange with itself.", "A shallow level's depth isn't the hybrid's own, since the model takes the mass and permittivity that the study in r²SCAN used."]}, "run_times": ["HSE06 single point, with a search for lower states, in our DFT code (54 atoms): 66 s on 8 vCPUs (AMD EPYC).", "HSE06 relaxation, with a search for lower states, in our DFT code, 3 runs (54 atoms): 26 to 111 s each on 8 vCPUs (AMD EPYC, Intel Xeon).", "HSE06 band edges of the host in our DFT code (2 atoms): 4 s on 16 vCPUs (AMD EPYC).", "DD-RSH-CAM single point, with a search for lower states, in our DFT code (54 atoms): 87 s on 8 vCPUs (AMD EPYC).", "DD-RSH-CAM relaxation, with a search for lower states, in our DFT code, 3 runs (54 atoms): 34 to 136 s each on 8 vCPUs (AMD EPYC).", "DD-RSH-CAM band edges of the host in our DFT code (2 atoms): 5 s on 16 vCPUs (AMD EPYC).", "HSE06 single point of a reference in our DFT code, 2 runs (3 to 4 atoms): 9 to 22 s each on 8 vCPUs (AMD EPYC).", "r²SCAN single point, with a search for lower states, in our DFT code, 2 runs (54 atoms): 15 to 20 s each on 8 vCPUs (AMD EPYC).", "r²SCAN single point of a reference in our DFT code, 2 runs (3 to 4 atoms): 2 to 5 s each on 8 vCPUs (AMD EPYC)."]}